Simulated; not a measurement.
{"formula": "Bi3FeO6", "space_group": "Cmc2_1", "property": "a calculation that gave no result", "of": {"calculation": "a search for hops corrected by DFT", "settings": {"ion": "Fe", "by": "interstitial", "directions": 1}}, "method": {"name": "a search for hops corrected by DFT, for the crystal as relaxed in r²SCAN+U (U = 2.5 eV on Fe)", "program": "UPET 0.3.1, and the DFT code"}, "notes": ["The remaining notes are on the crystal's structure and ground state.", "In our tests on oxides, the gap in r²SCAN with a U missed measured ones by 0.5 eV on average, and was about as often too wide as too narrow.", "With spin–orbit coupling a gap in r²SCAN+U is usually too narrow, so it needn't be nearer the real one than the gap without.", "r²SCAN+U can choose the wrong magnetic order, or give one to a crystal that really has none."], "structure": {"cell": {"a": 9.514, "b": 11.79, "c": 5.501}, "sites": [["Bi", "4a", 0, 0.1028, 0], ["Bi", "8b", 0.193, 0.3836, -0.0131], ["Fe", "4a", 0, 0.3062, 0.5401], ["O", "4a", 0, 0.2743, 0.2079], ["O", "4a", 0, 0.442, 0.72], ["O", "8b", 0.1526, 0.0342, 0.2521], ["O", "8b", 0.163, 0.2468, 0.701]], "relaxed_in": "r²SCAN+U (U = 2.5 eV on Fe)", "starting_structure": "a calculated one from the Alexandria database"}, "ground_state": {"method": "r²SCAN+U", "program": "dft", "energy_above_hull_meV_per_atom": 70, "magnetic_order": "antiferromagnetic"}, "notes_on_the_results": {"notes": ["No barrier is given for interstitial Fe, since DFT didn't settle the saddle in 10 steps from the learned potential's structure. The search ran in the learned potential PET-OMat, in a supercell of 80 atoms that repeats every 11.0 Å, with the crystal's lattice held. The interstitial is made by adding Fe³⁺, against a uniform background charge. A real interstitial may take a lower charge than that. In PET-OMat the perfect supercell is slightly unstable: relaxed from small random shifts, its atoms end up to 0.49 Å from their sites, and its energy falls by 6.8 meV per atom, or 0.55 eV in all. The hops are those of the distorted supercell, with one of each kind standing for the rest. As the potential relaxes it in this supercell, without DFT, the interstitial can rest in several forms. Form A is at (0.26, 0.35, 0.49), with 5 O at 2.04 to 2.20 Å, 5 Bi at 2.80 to 3.10 Å and 1 Fe at 2.74 Å. Form B, which is 0.13 eV higher, is a pair of Fe atoms 2.65 Å apart that share one Fe site. Form C, which is 0.19 eV higher, is at (0.31, 0.70, 0.33), with 4 O at 1.98 to 2.09 Å, 3 Bi at 2.69 to 3.05 Å and 1 Fe at 2.72 Å. Form D, which is 0.21 eV higher, is at (0.50, 0.05, 0.90), with 3 O at 1.86 to 1.97 Å and 1 Fe at 2.63 Å. In r²SCAN+U, form A is the lowest, and form C is 0.16 eV higher, form D is 0.72 eV higher and form B is 0.79 eV higher. Energies are counted from the interstitial's lowest form, and the potential's values, in the same supercell, are in brackets. Those values, all of the potential's other figures below and the lengths of the hops come from structures that the potential relaxed and DFT didn't. The interstitial's hops calculated in r²SCAN+U are one from form C to form C, in which 2 atoms move, but not in step, by 3.38 and 2.44 Å, with its saddle at 1.19 eV (0.35); one from form C to form C, of 3.19 Å, at 1.22 eV (0.31). DFT's steps broke off before they had settled the saddle at 1.19 eV, so that energy is only the last step's, and is no result. The potential's own energies, on structures that it relaxed and DFT didn't, give 0.31 eV in this supercell. Taken as they stand, DFT's give a path along ⟨101⟩ at 1.19 eV. That figure comes from a run that broke down, so it is no result. The potential's own figures are also in doubt, since the interstitial's forms shift against each other by 0.25 eV between supercells of 80 and 320 atoms. Within one search, any second potential only recalculates the energies, with no atom moved, and its figures aren't given here."]}, "run_times": {"this_calculation": ["The learned potential PET-OMat, relaxations and nudged elastic bands for an interstitial's hops, then single points of the smaller cell in MACE-MPA-0 (81 atoms, at least 22 paths, minima and saddles relaxed again with 321 atoms): 4.1 h on 16 vCPUs (AMD EPYC).", "The learned potential PET-OMat, finite-difference Hessian to precondition DFT's steps, 6 runs (81 atoms): 42 to 98 s each on 4 vCPUs, summing to 8.2 min.", "r²SCAN+U single point, 50 runs (81 atoms, 1 k-point, spin-polarised, charged cell): 14 to 45 s each on 16 vCPUs (AMD EPYC), summing to 19 min.", "Together these used 72 vCPU-hours."]}}